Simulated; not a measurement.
{"material": "Ir(001) on Ta-ended TaN(10−11) (tungsten carbide structure)", "family": "metal films on ceramics with which they would react", "design": {"metal": "Ir(001)", "substrate": "theta-TaN(10-11):Ta"}, "interface": "Ir(001) on Ta-ended TaN(10−11) (tungsten carbide structure)", "metal_structure": "fcc", "model": "A clean film on a clean face, at 0 K. It is strained to a common cell with at least six of its atoms to a layer, and never to a smaller one or a multiple of that, even where the two lattices match, so it usually meets the face at many different sites. The work of adhesion is the work to part them, or twice the metal's surface energy if that is less. The contact angle follows from it by the Young–Dupré equation.", "method": "r²SCAN+rVV10 with PAW at 450 eV, in the DFT code. The learned potential PET-MAD searched for the face's reconstruction and the film's placing, and DFT relaxed the lowest that it found, with the ceramic's lower half held and the film's outer layers rigid. There is no dipole correction. Each material's crystal and surface energy, and an insulator's band edges, were calculated once beforehand, and aren't among this design's timed runs.", "check_against_measurements": {"summary": "This method failed its check. On 45 pairs that would react, changes in the work of adhesion were 1.3 J/m² from those of liquid drops, mostly read at second hand, where 0.45 was allowed and predicting none gives 0.94. Under half of the large changes had the right sign. The drops' works were divided by 0.78, for temperature. A real drop lies on the products of its reaction, while this film lies on the unreacted crystal. The angle was not scored, and the height and any barrier are unchecked.", "properties": {}}, "warnings": ["This face's ending names its highest atoms, or an ionic crystal's highest cation, which needn't make up its whole outer plane."], "work_of_adhesion_J_per_m2": 6.12, "work_to_part_J_per_m2": 6.12, "work_to_part_before_sides_relax_J_per_m2": 6.45, "work_to_part_by_PET_MAD_J_per_m2": 4.88, "given_back_as_sides_relax_J_per_m2": {"film": 0.09, "ceramic": 0.24}, "contact_angle_degrees": 44, "metal_surface_energy_J_per_m2": 3.55, "ceramic_surface_energy_mean_of_both_faces_J_per_m2": 3.71, "first_layer_above_highest_ceramic_atom_angstrom": 2.14, "first_layer_to_nearest_ceramic_atom": {"Ir–N": {"least_angstrom": 2.68, "mean_angstrom": 3.01, "film_atoms": 12, "film_atoms_near_the_least": 7, "near_means_within_angstrom": 0.35}, "Ir–Ta": {"least_angstrom": 2.61, "mean_angstrom": 2.69, "film_atoms": 12, "film_atoms_near_the_least": 12, "near_means_within_angstrom": 0.35}}, "in_the_top_angstrom_of_a_cell_of_the_bare_face": "1 Ta and 1 N", "area_angstrom2": 90.0, "film_principal_strains": [0.0131, 0.0066], "angle_as_laid_between_film_shortest_in_plane_bond_and_face_shortest_repeat_degrees": 20.5, "k_mesh": [3, 3, 1], "crystals": ["TaN is indexed in P-6m2, with a = 2.930 Å, c = 2.880 Å, as DFT relaxed it. It started from the Crystallography Open Database's entry 1538016, which PET-MAD relaxed first."], "structure_relaxed_by_PET_MAD": {"cell_angstrom": [[6.127, -5.474, 0.0], [7.242, 8.212, 0.0], [0.0, 0.0, 26.876]], "elements": ["N", "N", "N", "N", "N", "N", "N", "N", "Ta", "Ta", "Ta", "Ta", "Ta", "Ta", "Ta", "Ta", "N", "N", "N", "N", "N", "N", "N", "N", "Ta", "Ta", "Ta", "Ta", "Ta", "Ta", "Ta", "Ta", "N", "N", "N", "N", "N", "N", "N", "N", "Ta", "Ta", "Ta", "Ta", "Ta", "Ta", "Ta", "Ta", "N", "N", "N", "N", "N", "N", "N", "N", "Ta", "Ta", "Ta", "Ta", "Ta", "Ta", "Ta", "Ta", "N", "N", "N", "N", "N", "N", "N", "N", "Ta", "Ta", "Ta", "Ta", "Ta", "Ta", "Ta", "Ta", "Ir", "Ir", "Ir", "Ir", "Ir", "Ir", "Ir", "Ir", "Ir", "Ir", "Ir", "Ir", "Ir", "Ir", "Ir", "Ir", "Ir", "Ir", "Ir", "Ir", "Ir", "Ir", "Ir", "Ir", "Ir", "Ir", "Ir", "Ir", "Ir", "Ir", "Ir", "Ir", "Ir", "Ir", "Ir", "Ir", "Ir", "Ir", "Ir", "Ir", "Ir", "Ir", "Ir", "Ir", "Ir", "Ir", "Ir", "Ir"], "positions_angstrom": [[5.068, -0.37, 5.5], [0.96, -0.37, 5.5], [6.113, 2.368, 5.5], [8.132, -3.107, 5.5], [4.024, -3.107, 5.5], [7.158, 5.105, 5.5], [9.176, -0.37, 5.5], [10.221, 2.368, 5.5], [7.305, -1.223, 5.764], [3.196, -1.223, 5.764], [8.35, 1.514, 5.764], [4.241, 1.514, 5.764], [6.26, -3.96, 5.764], [9.394, 4.251, 5.764], [5.286, 4.251, 5.764], [6.331, 6.988, 5.764], [6.229, -2.38, 7.324], [9.363, 5.832, 7.324], [7.274, 0.358, 7.324], [3.166, 0.358, 7.324], [12.427, 3.095, 7.324], [8.318, 3.095, 7.324], [4.21, 3.095, 7.324], [5.255, 5.832, 7.324], [5.213, -0.423, 7.636], [1.105, -0.423, 7.636], [6.258, 2.314, 7.636], [2.15, 2.314, 7.636], [4.169, -3.16, 7.636], [7.303, 5.051, 7.636], [9.322, -0.423, 7.636], [10.366, 2.314, 7.636], [4.214, -1.608, 9.235], [7.348, 6.603, 9.235], [5.259, 1.129, 9.235], [1.15, 1.129, 9.235], [10.412, 3.866, 9.235], [6.303, 3.866, 9.235], [8.322, -1.608, 9.235], [9.367, 1.129, 9.235], [6.275, -2.395, 9.56], [9.411, 5.815, 9.558], [7.321, 0.342, 9.556], [3.211, 0.343, 9.557], [12.472, 3.08, 9.558], [8.363, 3.08, 9.559], [4.256, 3.08, 9.56], [5.303, 5.815, 9.556], [6.331, -0.849, 11.138], [2.227, -0.85, 11.127], [7.378, 1.889, 11.122], [3.262, 1.892, 11.134], [5.276, -3.583, 11.146], [8.413, 4.627, 11.151], [4.309, 4.626, 11.147], [11.49, 1.887, 11.119], [4.265, -1.622, 11.478], [7.402, 6.584, 11.473], [5.303, 1.106, 11.481], [1.189, 1.108, 11.486], [10.452, 3.847, 11.487], [6.348, 3.851, 11.487], [8.37, -1.619, 11.481], [9.418, 1.106, 11.473], [4.341, -0.079, 12.93], [0.244, -0.09, 12.921], [5.387, 2.641, 12.927], [7.388, -2.828, 12.936], [3.278, -2.823, 12.951], [6.419, 5.393, 12.948], [8.442, -0.076, 12.938], [9.508, 2.639, 12.921], [6.385, -0.881, 13.496], [2.283, -0.877, 13.465], [7.421, 1.858, 13.442], [3.284, 1.887, 13.462], [5.293, -3.582, 13.486], [8.438, 4.615, 13.512], [4.351, 4.598, 13.518], [11.54, 1.854, 13.442], [8.354, 2.78, 15.693], [6.589, 0.69, 15.677], [4.807, -1.382, 15.638], [10.197, 4.812, 15.664], [6.353, 4.583, 15.651], [4.52, 2.536, 15.704], [2.704, 0.487, 15.68], [8.198, 6.596, 15.651], [10.46, 0.903, 15.665], [8.652, -1.142, 15.631], [6.803, -3.169, 15.685], [12.202, 3.009, 15.683], [10.327, 2.902, 17.542], [8.516, 0.811, 17.534], [6.702, -1.228, 17.576], [4.926, -3.248, 17.568], [8.305, 4.724, 17.583], [6.488, 2.69, 17.549], [4.662, 0.587, 17.538], [2.848, -1.464, 17.557], [6.24, 6.516, 17.542], [4.435, 4.486, 17.588], [2.646, 2.465, 17.557], [0.806, 0.374, 17.54], [8.406, 2.776, 19.459], [6.596, 0.723, 19.459], [4.785, -1.33, 19.459], [10.217, 4.829, 19.459], [6.364, 4.601, 19.459], [4.553, 2.548, 19.459], [2.742, 0.495, 19.459], [8.174, 6.654, 19.459], [10.449, 0.951, 19.459], [8.638, -1.102, 19.459], [6.827, -3.155, 19.459], [12.259, 3.004, 19.459], [10.333, 2.89, 21.376], [8.522, 0.837, 21.376], [6.711, -1.216, 21.376], [4.901, -3.269, 21.376], [8.29, 4.715, 21.376], [6.48, 2.662, 21.376], [4.669, 0.609, 21.376], [2.858, -1.444, 21.376], [6.248, 6.54, 21.376], [4.437, 4.487, 21.376], [2.626, 2.434, 21.376], [0.816, 0.381, 21.376]]}, "structure_relaxed_by_DFT": {"cell_angstrom": [[6.127, -5.474, 0.0], [7.242, 8.212, 0.0], [0.0, 0.0, 26.876]], "elements": ["N", "N", "N", "N", "N", "N", "N", "N", "Ta", "Ta", "Ta", "Ta", "Ta", "Ta", "Ta", "Ta", "N", "N", "N", "N", "N", "N", "N", "N", "Ta", "Ta", "Ta", "Ta", "Ta", "Ta", "Ta", "Ta", "N", "N", "N", "N", "N", "N", "N", "N", "Ta", "Ta", "Ta", "Ta", "Ta", "Ta", "Ta", "Ta", "N", "N", "N", "N", "N", "N", "N", "N", "Ta", "Ta", "Ta", "Ta", "Ta", "Ta", "Ta", "Ta", "N", "N", "N", "N", "N", "N", "N", "N", "Ta", "Ta", "Ta", "Ta", "Ta", "Ta", "Ta", "Ta", "Ir", "Ir", "Ir", "Ir", "Ir", "Ir", "Ir", "Ir", "Ir", "Ir", "Ir", "Ir", "Ir", "Ir", "Ir", "Ir", "Ir", "Ir", "Ir", "Ir", "Ir", "Ir", "Ir", "Ir", "Ir", "Ir", "Ir", "Ir", "Ir", "Ir", "Ir", "Ir", "Ir", "Ir", "Ir", "Ir", "Ir", "Ir", "Ir", "Ir", "Ir", "Ir", "Ir", "Ir", "Ir", "Ir", "Ir", "Ir"], "positions_angstrom": [[5.068, -0.37, 5.5], [0.96, -0.37, 5.5], [6.113, 2.368, 5.5], [8.132, -3.107, 5.5], [4.024, -3.107, 5.5], [7.158, 5.105, 5.5], [9.176, -0.37, 5.5], [10.221, 2.368, 5.5], [7.305, -1.223, 5.764], [3.196, -1.223, 5.764], [8.35, 1.514, 5.764], [4.241, 1.514, 5.764], [6.26, -3.96, 5.764], [9.394, 4.251, 5.764], [5.286, 4.251, 5.764], [6.331, 6.988, 5.764], [6.229, -2.38, 7.324], [9.363, 5.832, 7.324], [7.274, 0.358, 7.324], [3.166, 0.358, 7.324], [12.427, 3.095, 7.324], [8.318, 3.095, 7.324], [4.21, 3.095, 7.324], [5.255, 5.832, 7.324], [5.213, -0.423, 7.636], [1.105, -0.423, 7.636], [6.258, 2.314, 7.636], [2.15, 2.314, 7.636], [4.169, -3.16, 7.636], [7.303, 5.051, 7.636], [9.322, -0.423, 7.636], [10.366, 2.314, 7.636], [4.214, -1.608, 9.235], [7.348, 6.603, 9.235], [5.259, 1.129, 9.235], [1.15, 1.129, 9.235], [10.412, 3.866, 9.235], [6.303, 3.866, 9.235], [8.322, -1.608, 9.235], [9.367, 1.129, 9.235], [6.27, -2.395, 9.555], [9.404, 5.816, 9.553], [7.316, 0.342, 9.551], [3.207, 0.343, 9.551], [12.468, 3.081, 9.551], [8.361, 3.081, 9.552], [4.252, 3.08, 9.554], [5.297, 5.815, 9.552], [6.327, -0.849, 11.142], [2.221, -0.849, 11.131], [7.374, 1.887, 11.126], [3.258, 1.888, 11.134], [5.273, -3.586, 11.146], [8.409, 4.625, 11.151], [4.306, 4.625, 11.15], [11.485, 1.887, 11.125], [4.263, -1.626, 11.463], [7.397, 6.581, 11.46], [5.302, 1.1, 11.469], [1.19, 1.102, 11.473], [10.454, 3.84, 11.473], [6.352, 3.843, 11.472], [8.373, -1.627, 11.468], [9.416, 1.102, 11.463], [4.33, -0.087, 12.893], [0.232, -0.094, 12.889], [5.377, 2.643, 12.908], [7.376, -2.83, 12.928], [3.259, -2.827, 12.937], [6.406, 5.386, 12.926], [8.435, -0.086, 12.906], [9.497, 2.642, 12.894], [6.38, -0.879, 13.46], [2.276, -0.874, 13.43], [7.409, 1.859, 13.405], [3.274, 1.875, 13.425], [5.28, -3.588, 13.458], [8.429, 4.612, 13.481], [4.345, 4.597, 13.482], [11.535, 1.859, 13.41], [8.406, 2.833, 15.638], [6.642, 0.755, 15.66], [4.858, -1.301, 15.607], [10.264, 4.889, 15.565], [6.407, 4.666, 15.571], [4.574, 2.606, 15.613], [2.766, 0.536, 15.663], [8.246, 6.678, 15.626], [10.508, 0.981, 15.646], [8.696, -1.054, 15.591], [6.869, -3.098, 15.586], [12.263, 3.054, 15.656], [10.372, 2.966, 17.47], [8.559, 0.866, 17.479], [6.753, -1.183, 17.505], [4.971, -3.198, 17.491], [8.35, 4.777, 17.502], [6.533, 2.748, 17.474], [4.704, 0.645, 17.478], [2.9, -1.421, 17.492], [6.29, 6.563, 17.483], [4.485, 4.536, 17.509], [2.696, 2.515, 17.482], [0.852, 0.435, 17.473], [8.452, 2.828, 19.391], [6.642, 0.776, 19.391], [4.831, -1.277, 19.391], [10.263, 4.881, 19.391], [6.41, 4.653, 19.391], [4.599, 2.6, 19.391], [2.789, 0.547, 19.391], [8.221, 6.706, 19.391], [10.495, 1.004, 19.391], [8.684, -1.049, 19.391], [6.874, -3.102, 19.391], [12.306, 3.057, 19.391], [10.379, 2.942, 21.309], [8.568, 0.89, 21.309], [6.758, -1.163, 21.309], [4.947, -3.216, 21.309], [8.336, 4.767, 21.309], [6.526, 2.714, 21.309], [4.715, 0.662, 21.309], [2.905, -1.392, 21.309], [6.294, 6.592, 21.309], [4.483, 4.539, 21.309], [2.673, 2.486, 21.309], [0.862, 0.433, 21.309]]}, "notes_on_the_results": {"warnings": ["By PET-MAD's energies of known phases, these two would react, by 0.18 eV an atom. This is their contact before any new phase has grown."]}, "run_times": ["search of a film's placings with PET-MAD (128 atoms): 95 s on 16 vCPUs (AMD EPYC).", "r²SCAN+rVV10 relaxation of a slab, 5 runs (48 to 128 atoms): 49 to 673 s each on 16 vCPUs (Intel Xeon)."]}